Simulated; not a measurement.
{"formula": "CuPdOSe", "space_group": "P4/nmm", "property": "Bader charges", "method": {"name": "r²SCAN, with Bader's analysis of the density", "program": "our DFT code", "known_error": "In our tests on over 100 crystals, our DFT code's and VASP's mean charges of an element differed by 0.01 e in the median, and by about 0.3 e at most, in perchlorates, where our DFT code's match a calculation with all the electrons."}, "notes": ["A Bader charge is not an oxidation state: in a salt it's usually smaller, and in an alloy it also counts how the atoms share the space.", "Our own script averages the atoms' charges, and gives any maximum of the density on a bond between two like atoms of a non-metal or metalloid to those atoms.", "Electrons between the atoms, as in an electride, count as an atom's unless the density has a maximum there."], "values": {"mean_charges_e": {"Cu": 0.53, "Pd": -0.09, "O": -1.03, "Se": 0.58}, "mean_basin_volumes_Å3": {"Cu": 12.7, "Pd": 16.2, "O": 15.1, "Se": 17.5}}, "structure": {"origin_choice": 2, "cell": {"a": 4.325, "c": 6.58}, "sites": [["Cu", "2c", 0.25, 0.25, 0.2305], ["Pd", "2a", 0.75, 0.25, 0], ["O", "2c", 0.25, 0.25, 0.5105], ["Se", "2c", 0.25, 0.25, 0.7688]], "relaxed_in": "r²SCAN", "starting_structure": "a calculated one from the Open Quantum Materials Database"}, "ground_state": {"method": "r²SCAN", "program": "our DFT code", "energy_above_hull_meV_per_atom": 476, "magnetic_order": "none"}, "run_times": {"this_property": ["Our DFT code, r²SCAN single point with Bader charges (8 atoms, 720 k-points): 19 s on 4 vCPUs (AMD EPYC)."]}}